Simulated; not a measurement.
{"formula": "YSnF7", "space_group": "P2_1", "property": "large polarons", "method": {"name": "r²SCAN, by Fröhlich's model and Feynman's solution of it, from the band masses, the Born charges and the vibrations at Γ", "program": "dft", "known_error": "In our tests on six simple semiconductors and halides, the electrons' coupling lay within 20% of the value that follows from measurements in five (listed by Devreese, arXiv:cond-mat/0004497) and was half of it in CuCl (whose measured phonon we took from memory), and holes, edges of d or f bands and compounds of Pb, Bi or Po weren't tested."}, "notes": ["Spin–orbit coupling is left out. Where an edge is made of the levels of Sn, other than s levels, it can change that carrier's mass severalfold, and the other values change with the mass.", "Masses are in electron masses, at the polar phonons' energy from each band edge, and α is the Fröhlich coupling. The model leaves out short-range forces, which can trap a carrier whatever its α.", "The remaining notes are on the crystal's structure and ground state.", "A real form can lie above another if it is made at high pressure or temperature. DFT can also misrank two forms, as r²SCAN puts rutile above anatase, and hcp Co above bcc.", "The gap of a halide in r²SCAN is typically 25 to 35% too narrow, by our tests."], "caution": "Some of these results are doubtful; see the notes after them.", "values": {"electron_frohlich_coupling": 4.82, "electron_polaron_binding_meV": 248, "electron_polaron_mass_m_e": 2.9, "hole_frohlich_coupling": 24.7, "hole_polaron_binding_meV": null, "hole_polaron_mass_m_e": null, "mean_longitudinal_polar_phonon_meV": 48}, "structure": {"cell": {"a": 5.962, "b": 5.681, "c": 8.134, "beta": 102.74}, "sites": [["Y", "2a", 0.1563, 0, 0.1884], ["Sn", "2a", 0.3123, -0.0084, 0.7258], ["F", "2a", 0.0553, 0.2149, 0.706], ["F", "2a", 0.0384, 0.2972, 0.0192], ["F", "2a", 0.1074, 0.7143, 0.708], ["F", "2a", 0.2666, 0.9982, 0.4797], ["F", "2a", 0.3691, 0.991, 0.973], ["F", "2a", 0.4546, 0.7439, 0.2591], ["F", "2a", 0.4339, 0.2673, 0.2674]], "relaxed_in": "r²SCAN", "starting_structure": "a measured one from the Crystallography Open Database"}, "ground_state": {"method": "r²SCAN", "program": "dft", "energy_above_hull_meV_per_atom": 8, "magnetic_order": "none"}, "notes_on_the_results": {"notes": ["ε∞ is 2.16 and ε₀ is 6.33, and 1/ε∞ − 1/ε₀, as a mean over directions, is 0.306. The longitudinal polar modes that screen most lie between 31 and 80 meV.", "Electrons, at Γ: the conductivity mass is 0.81, and α uses ⟨√m⟩² = 0.81. Summed over the polar modes, α is 4.82, and with a mean phonon of 48 meV the length √(ħ/2mω) is 9.9 Å. The polaron is bound by 248 meV, and its mass is 2.9.", "Holes, at Γ: the conductivity mass is 13, and α uses ⟨√m⟩² = 21. Summed over the polar modes, α is 24.73, and with a mean phonon of 48 meV the length √(ħ/2mω) is 1.9 Å. The polaron is bound by 3240 meV, and its mass is 530000. With the band's anisotropy, the coupling is taken to add to the polaron's mass as α = 38.33 would in a round band. By direction and band, the masses run from about 4.9 to 220 or more, so one mass stands for them only roughly. The polaron's binding and mass count as no value, since so strongly coupled a carrier may well trap itself and hop, which a large polaron's model doesn't describe.", "The remaining notes are on the crystal's structure and ground state.", "The crystal lies 8 meV per atom above another structure of this formula, one from the Materials Project in space group P2_1/c."]}, "run_times": {"this_property": ["r²SCAN DFPT Γ-point phonons, permittivity and Born charges with their ground state (18 atoms, 36 k-points, further k-points of its own for the field's response): 63 s on 16 vCPUs (AMD EPYC).", "r²SCAN single point with band energies (18 atoms, 36 k-points, bands at 105 k-points): 17 s on 16 vCPUs (AMD EPYC).", "r²SCAN single point with band energies, 2 runs (18 atoms, 36 k-points, bands at 10 k-points): 15 to 18 s each on 4 vCPUs (AMD EPYC).", "Together these used 24 vCPU-minutes."]}}